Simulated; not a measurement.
{"formula": "Fr2BiInI6", "space_group": "Fm-3m", "property": "refractive index and optical absorption", "method": {"name": "r²SCAN+rVV10 by independent particles, moved to HSE06's gap, without excitons, local fields, phonons or spin–orbit coupling", "program": "dft", "known_error": "In our tests on 54 crystals with direct gaps over 1.2 eV, it missed the refractive index measured below the gap by 3% on average, while Abbe numbers were about a quarter too high, and absorption near the edge was often only half the measured."}, "notes": ["The remaining notes are on the crystal's structure and ground state.", "Nearly all the compounds of Fr from which the hull is built are copies of like elements' compounds, so a missing competing phase is likelier than usual.", "The ground state's two gaps alone don't show whether spin–orbit coupling has inverted the bands.", "Without spin–orbit coupling, the gap in r²SCAN+rVV10 of a compound of Pb, Bi or Po can be far wider than the real one, as it is in PbTe and Bi₂Te₃."], "caution": "Some of these results are doubtful; see the notes after them.", "structure": {"cell": {"a": 12.426}, "sites": [["Fr", "8c", 0.25, 0.25, 0.25], ["Bi", "4a", 0, 0, 0], ["In", "4b", 0.5, 0.5, 0.5], ["I", "24e", 0.2468, 0, 0]], "relaxed_in": "r²SCAN+rVV10", "starting_structure": "a guess, made by putting other elements into another crystal's structure, with its cell estimated from like compounds, by learned potentials and a fit to DFT's volumes"}, "values": {"refractive_index_at_long_wavelengths": 3.13, "electronic_permittivity": 9.78, "refractive_index_at_589_nm": 2.61, "abbe_number": null, "onset_of_direct_absorption_at_1_per_μm_eV": 0.52, "onset_above_band_gap_eV": 0.08, "onset_of_direct_absorption_at_10_per_μm_eV": 1.31, "direct_absorption_at_589_nm_per_μm": 47, "efficiency_of_an_ideal_solar_cell_0.5_μm_thick_by_direct_absorption_percent": 11.2}, "ground_state": {"method": "r²SCAN+rVV10", "program": "dft", "energy_above_hull_meV_per_atom": 31, "magnetic_order": "none"}, "notes_on_the_results": {"notes": ["Every transition is moved up by 0.16 eV, which makes the least direct gap 0.44 eV, as in HSE06. That is also its band gap.", "The transition across r²SCAN+rVV10's least direct gap, at Γ, is allowed: its Kane energy 2|p|²/m is 11.40 eV, as a mean over polarisations. That is summed over the 3 transitions within about 0.03 eV of the lowest.", "Up to 7 eV, the mean ε₂, smoothed by 0.1 eV, has peaks of 12 at 2.0 eV and 5.5 at 3.6 eV.", "Light of 589 nm lies above the direct gap, so the index there is the real part of a complex one, which we haven't tested and which can change fast with the wavelength. The index doesn't rise from 656 nm to 486, where it is 3.12 and 1.10, so it has no Abbe number.", "Sunlight (AM1.5G) offers 66.8 mA/cm² above the band gap of 0.44 eV, of which a film 500 nm thick on a mirror, with no reflection at its front, absorbs 64.1. With only the radiative loss of a perfect absorber with that gap, a film's efficiency would be 11.2%.", "Where absorption is strong near so narrow a direct gap, a small error in that gap changes the index greatly, even at long wavelengths. So the index, the permittivity and any birefringence may be far off.", "Spin–orbit coupling, which is left out, narrows the least direct gap by 0.12 eV, and may move the onsets by as much.", "Spin–orbit coupling may invert these bands, which would make this spectrum's edge false.", "The onsets share the error of HSE06's gap. In our tests on 27 semiconductors to which it gave under 1 eV, HSE06 missed the measured gap by 0.2 eV on average."]}, "run_times": {"this_property": ["HSE06 single point with band energies, 2 runs (10 atoms, 3×3×3 k-mesh): 12 s (bands at 1 k-point) and 19 s (bands at 2 k-points) on 32 vCPUs (Intel Xeon).", "r²SCAN+rVV10 single point with independent-particle optics, 2 runs (10 atoms, 4×4×4 k-mesh): 64 s (1 k-point for the optics, 15 empty bands) and 14 min (78 empty bands, k·p interpolation between the k-points) on 4 vCPUs (Intel Xeon).", "Together these used 78 vCPU-minutes."]}}